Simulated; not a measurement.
{"formula": "CaIr2Ge2", "space_group": "I4/mmm", "property": "surface energy and work function", "of": {"face": "(1 0 1)", "termination": "half a plane of Ca, with Ir at 0.96 Å beneath it as cut"}, "method": {"name": "r²SCAN on a slab", "program": "dft", "known_error": "In our r²SCAN tests, work functions were 0.2 eV too low on average and up to 0.7 (37 faces of 16 crystals), and five elements' mean surface energies within 21% of measurement; compounds' are untested."}, "notes": ["The surface stress is rough: in our test on one face of a metal, it went from 0.8 to 1.9 N/m with the mesh and the thickness.", "The cut leaves half of one plane on each side, and a face that ends in a whole plane can have very different values.", "The cut breaks 17.2 Ca–Ge (3.21 Å), 17.2 Ca–Ir (3.32 Å), 8.6 Ir–Ge (2.45 Å) and 8.6 Ir–Ir (2.94 Å) bonds per nm², for the two new faces together.", "The slab is bare and stoichiometric. A learned potential (PET-OMat) chose its cut and starting positions, from which r²SCAN relaxed it. A reconstruction may have been missed, and no other thickness was tried.", "The values leave out spin–orbit coupling."], "structure": {"cell": {"a": 4.16, "c": 10.355}, "sites": [["Ca", "2a", 0, 0, 0], ["Ir", "4d", 0, 0.5, 0.25], ["Ge", "4e", 0, 0, 0.375]], "relaxed_in": "r²SCAN", "starting_structure": "a calculated one from the Materials Project", "slab": {"atoms": 40, "thickness_A": 15.4, "surface_cell": {"a": 5.95, "b": 8.32, "gamma": 69.6}}}, "values": {"surface_energy_J_per_m2": 1.61, "work_function_eV": 3.2, "tensile_surface_stress_averaged_over_directions_N_per_m": 0.1, "outer_atoms_move_out_from_slab_middle_A": {"Ca": -0.22}}, "ground_state": {"method": "r²SCAN", "program": "dft", "energy_above_hull_meV_per_atom": 0, "magnetic_order": "none"}, "notes_on_the_results": {"notes": ["Another cut of this face gives 1.59 J/m²."]}, "run_times": {"this_property": ["The learned potential PET-OMat, first guess at the structure, which DFT may not use (5 atoms): 8 s on 4 vCPUs (Intel Xeon).", "The learned potential PET-OMat, screening and relaxations of candidate slabs, 3 runs (at most 112 atoms): from 35 s (1 face) to 2.2 min (13 faces) on 16 vCPUs (AMD EPYC), summing to 3.4 min.", "r²SCAN relaxation in a fixed cell (15 atoms, 81 k-points, cell with vacuum, 5 steps): 43 s on 4 vCPUs (Intel Xeon Platinum 8488C).", "r²SCAN relaxation in a fixed cell, 4 runs (cell with vacuum, 5 steps): from 28 s (30 atoms, 49 k-points) to 87 s (40 atoms, 35 k-points) on 16 vCPUs (AMD EPYC), summing to 3.6 min.", "r²SCAN single point, 5 runs: from 27 s (5 atoms, 13×13×13 k-mesh) to 60 s (10 atoms, 1,300 k-points) on 4 vCPUs, summing to 3.9 min.", "r²SCAN single point (30 atoms, 100 k-points, cell with vacuum): 4 s on one H100 GPU.", "r²SCAN single point, 4 runs: from 34 s (20 atoms, 169 k-points, cell with vacuum) to 2.1 min (30 atoms, 91 k-points, cell with vacuum) on 16 vCPUs (AMD EPYC), summing to 5.1 min.", "Together these used 3.6 vCPU-hours and 4 s of an H100.", "These runs were for 5 cuts of its faces together."]}}